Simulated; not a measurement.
{"material": "amorphous SiO₂/largely crystalline HfO₂ with an oxide layer of 50% Eu and 50% Nb", "family": "dipole layers between amorphous silica and largely crystalline hafnia", "design": {"dopant": "Eu", "codopant": "Nb", "share": 50}, "added_cations_1e14_per_cm2": {"Eu": 3.63, "Nb": 3.63}, "method": "Learned potentials made this structure. NEP89 quenched the two films, and PET-MAD relaxed them, and then, with every mass set to 25 u, melted the middle of the stack at 5000 K, held it at 3200 K for 4.5 ps, cooled it to 1400 K in 9 ps and then to 100 K, and relaxed it. r²SCAN in VASP at 420 eV (PAW, Γ point, dipole correction) then relaxed it for up to 12 steps, towards 0.12 eV/Å. Atoms tagged 0 stayed where the potentials put them, and those tagged 2 moved as one body. A threshold shift is the vacuum step of a blank, which is the same stack with a layer of HfO₂, less this stack's. The learned potential is poor for open 4f shells, so it melted Y in place of Eu, and only the DFT relaxation tells the two apart. There Eu is trivalent, with its 4f electrons held in the core, so their levels are left out of the gap. Our DFT code has no PAW file of Eu, Gd or Yb with 4f in the core, so VASP calculated these cells. The undoped ones are our DFT code's.", "check_against_measurements": "This method missed its check: for six elements, differences between mean shifts were 0.32 V off, where 0.25 was allowed and predicting no change gives 0.44. That supports a large change's direction, and not its size. The other quantities are unchecked. No measured shift was compared for Eu. No measured shift was compared for Nb.", "limits": "There is no silicon channel, gate metal or fixed charge, and the layer was put at the interface by hand. The potentials have no explicit long-range electrostatics. PET-MAD's energies favour large dipoles more than r²SCAN's do, so it probably exaggerates differences between layers. The slab's free faces can set its gap. The melt's height is fixed by an assumed volume for each oxide, which the added thickness mostly repeats.", "note": "This is one small glass. Its step scatters from glass to glass by 0.6 to 1.2 V, depending on the layer, so only the mean of many is a prediction. A state's shares are of its weight inside VASP's PAW spheres, and another division would give other shares.", "zero_of_the_shifts": "The blank only adds HfO₂ to HfO₂, which should shift nothing, yet its vacuum step lies 0.26 ± 0.05 V from that of the stack with no layer, for an unknown cause. So the zero of these shifts is unsure by about that much, and those from the blank were mostly more negative than the measured ones. This layer's mean shift is negative from the blank and positive from the stack with no layer, so the calculation doesn't show which way it moves a threshold.", "threshold_shift_of_all_cells_V": {"mean": -0.213, "standard_error": 0.067, "cells": 127, "mean_from_the_stack_with_no_layer": 0.052}, "r2SCAN": {"vacuum_step_hafnia_less_silica_eV": -1.911, "slab_gap_eV": 2.668, "highest_filled_state_shares": {"Si": 0.01, "O": 0.97, "Hf": 0.0, "Nb": 0.0, "Eu": 0.02}, "lowest_empty_state_shares": {"Si": 0.0, "O": 0.14, "Hf": 0.05, "Nb": 0.8, "Eu": 0.01}, "threshold_shift_V": 0.402, "largest_force_left_eV_per_angstrom": 0.226, "dopants": {"Eu": {"effective_coordination_number": 5.35, "oxygen_bond_angstrom": 2.323, "share_of_its_oxygens_on_Si": 0.35, "share_of_its_oxygens_on_Hf": 0.5}, "Nb": {"effective_coordination_number": 4.99, "oxygen_bond_angstrom": 1.971, "share_of_its_oxygens_on_Si": 0.1, "share_of_its_oxygens_on_Hf": 0.7}}, "Si_O_Si_bridges": 42, "oxygens_on_one_Si": 12, "O_O_bonds": 0}, "structure_from_the_learned_potentials": {"cell_angstrom": [10.5, 10.5, 30.0], "elements": "Si O O O O O O Si O Si O O Si O Si Si O O O O O O O Si O Si Si Si O Si O O Si O Si O O O Si Si O O O O O O Si Si O O O O O O Si Si O O O O O Si Si O O O O Si O Si O Si O Hf Hf O Hf Hf Hf O O Hf Hf O O Hf Hf O Hf O O O O O O O Hf O Hf Hf O O O Hf O O O O O O Hf O O Hf O O O Hf O O O Hf O O O Hf O Hf O O O O O O O Hf Hf O Hf Hf O O O O O O Nb O O O O O Eu Eu Eu O O O O O O Nb O Nb O Nb Eu O", "tags": "000101010101000101100110101010011100000101101001111000110010110010111110122221212221221211212122211112212211221111111222222112211121212112212111111111111111111111111111", "positions_angstrom": [[4.192, 7.309, 6.474], [10.113, 2.678, 7.15], [5.676, 0.878, 5.352], [3.889, 4.868, 12.46], [7.445, 2.252, 6.858], [5.597, 7.001, 14.634], [2.158, 2.069, 6.629], [4.982, 8.147, 13.636], [2.629, 6.923, 6.247], [1.461, 1.804, 12.731], [1.363, 6.406, 8.575], [2.241, 6.316, 11.01], [7.486, 5.762, 8.809], [6.693, 7.176, 8.696], [5.198, 10.013, 6.171], [8.346, 0.28, 10.002], [8.448, 8.192, 6.608], [7.682, 5.324, 10.323], [8.645, 7.628, 11.32], [10.499, 6.681, 6.207], [5.989, 3.708, 5.484], [3.671, 2.972, 10.68], [0.519, 8.198, 10.439], [3.377, 1.341, 7.424], [10.219, 8.787, 13.001], [1.363, 6.176, 6.947], [0.305, 9.845, 14.079], [5.959, 2.256, 6.235], [4.704, 0.437, 11.96], [1.162, 3.162, 7.31], [6.44, 9.789, 7.193], [8.546, 5.309, 12.728], [0.951, 6.653, 10.122], [9.491, 10.296, 11.045], [8.837, 1.728, 7.455], [5.156, 6.067, 6.115], [8.263, 9.516, 9.011], [6.666, 4.734, 7.855], [5.213, 7.354, 9.312], [9.726, 2.805, 18.253], [4.788, 8.552, 5.568], [5.458, 2.977, 12.98], [4.733, 6.157, 10.269], [4.737, 2.256, 7.335], [6.962, 0.276, 10.863], [1.644, 3.34, 8.866], [6.424, 5.077, 6.261], [5.652, 9.841, 11.312], [6.092, 9.037, 12.755], [2.887, 2.474, 13.14], [0.291, 2.634, 13.491], [8.926, 6.031, 8.125], [8.643, 1.626, 9.063], [3.774, 10.405, 6.841], [4.024, 3.248, 12.272], [8.809, 5.982, 11.333], [4.245, 7.67, 8.072], [7.83, 5.786, 5.76], [5.252, 8.755, 10.191], [1.404, 4.589, 6.624], [8.882, 4.103, 15.549], [9.84, 8.739, 11.435], [8.938, 6.659, 6.615], [8.978, 0.225, 6.843], [1.087, 8.975, 15.193], [2.813, 1.052, 8.922], [10.268, 5.689, 10.659], [2.382, 2.3, 9.924], [1.356, 1.852, 11.096], [3.724, 6.185, 11.562], [3.969, 9.132, 14.456], [8.029, 9.513, 7.4], [8.319, 2.325, 17.596], [9.547, 1.456, 24.221], [4.299, 9.289, 23.12], [0.8, 7.85, 24.644], [6.048, 1.454, 24.222], [9.515, 2.277, 14.909], [9.547, 6.705, 24.22], [6.088, 9.233, 19.142], [2.549, 8.172, 22.828], [7.796, 9.292, 23.123], [2.548, 6.702, 24.217], [4.272, 4.204, 21.018], [0.794, 5.409, 24.587], [0.798, 4.038, 23.118], [2.651, 5.526, 20.471], [7.793, 5.412, 24.593], [2.627, 0.253, 20.417], [4.574, 6.612, 20.065], [7.799, 2.604, 24.647], [9.609, 9.612, 19.009], [6.048, 2.924, 22.832], [4.091, 9.411, 20.759], [7.799, 7.853, 24.648], [4.297, 7.85, 24.646], [7.796, 4.042, 23.121], [2.26, 9.581, 18.703], [8.017, 8.236, 19.207], [6.082, 0.313, 20.509], [5.498, 7.097, 17.484], [2.548, 2.922, 22.826], [4.296, 2.601, 24.646], [4.106, 8.174, 18.82], [7.793, 0.162, 24.596], [9.536, 0.202, 22.636], [5.94, 4.096, 18.916], [4.27, 2.93, 17.274], [0.8, 2.6, 24.645], [2.543, 0.198, 22.635], [4.25, 2.885, 19.365], [2.159, 7.309, 19.775], [7.845, 9.429, 20.993], [6.458, 3.015, 17.214], [7.801, 2.273, 13.964], [5.822, 1.35, 18.613], [6.006, 4.525, 16.032], [0.798, 9.288, 23.119], [9.546, 8.176, 22.832], [6.043, 0.201, 22.636], [0.794, 0.159, 24.588], [4.298, 4.039, 23.119], [2.544, 5.448, 22.634], [7.666, 1.429, 20.595], [8.173, 6.724, 15.191], [6.048, 6.702, 24.22], [6.042, 5.451, 22.634], [6.116, 5.338, 20.52], [0.826, 9.884, 20.953], [9.654, 4.435, 18.582], [4.298, 0.159, 24.591], [4.402, 9.799, 17.363], [6.049, 8.175, 22.832], [4.342, 1.458, 20.794], [9.535, 5.452, 22.635], [9.43, 5.342, 20.469], [9.377, 0.451, 20.567], [9.547, 2.926, 22.832], [2.548, 1.452, 24.219], [2.822, 9.275, 16.01], [4.297, 5.408, 24.59], [7.553, 6.648, 20.366], [9.937, 7.24, 19.975], [7.836, 4.227, 21.037], [6.147, 1.381, 16.003], [2.53, 1.812, 18.947], [0.694, 8.383, 18.978], [0.396, 7.536, 17.45], [6.318, 9.369, 15.472], [3.097, 7.537, 17.068], [9.716, 0.276, 14.828], [7.688, 9.145, 17.326], [9.612, 5.843, 16.591], [6.035, 0.962, 13.693], [7.177, 4.485, 14.061], [0.818, 4.663, 20.933], [2.524, 0.92, 16.03], [8.085, 6.776, 17.733], [2.995, 4.555, 18.775], [4.07, 7.431, 12.509], [10.173, 1.981, 19.565], [2.334, 2.47, 16.955], [0.308, 2.527, 17.03], [6.158, 10.349, 17.175], [2.342, 4.058, 16.011], [6.886, 7.577, 16.186], [4.031, 5.357, 16.783], [1.369, 0.276, 13.25]]}, "structure_after_r2SCAN": {"cell_angstrom": [10.5, 10.5, 30.0], "elements": "Si O O O O O O Si O Si O O Si O Si Si O O O O O O O Si O Si Si Si O Si O O Si O Si O O O Si Si O O O O O O Si Si O O O O O O Si Si O O O O O Si Si O O O O Si O Si O Si O Hf Hf O Hf Hf Hf O O Hf Hf O O Hf Hf O Hf O O O O O O O Hf O Hf Hf O O O Hf O O O O O O Hf O O Hf O O O Hf O O O Hf O O O Hf O Hf O O O O O O O Hf Hf O Hf Hf O O O O O O Nb O O O O O Eu Eu Eu O O O O O O Nb O Nb O Nb Eu O", "tags": "000101010101000101100110101010011100000101101001111000110010110010111110122221212221221211212122211112212211221111111222222112211121212112212111111111111111111111111111", "positions_angstrom": [[4.192, 7.309, 6.474], [10.113, 2.678, 7.15], [5.676, 0.878, 5.352], [4.094, 4.813, 12.451], [7.445, 2.252, 6.858], [5.597, 7.094, 14.598], [2.158, 2.069, 6.629], [4.952, 8.186, 13.562], [2.629, 6.923, 6.247], [1.546, 1.845, 12.74], [1.363, 6.406, 8.575], [2.286, 6.107, 11.004], [7.486, 5.762, 8.809], [6.693, 7.176, 8.696], [5.198, 10.013, 6.171], [8.4, 0.269, 10.007], [8.448, 8.192, 6.608], [7.699, 5.338, 10.338], [8.754, 7.62, 11.278], [10.499, 6.681, 6.207], [5.989, 3.708, 5.484], [3.706, 2.989, 10.613], [0.676, 8.135, 10.525], [3.377, 1.341, 7.424], [10.289, 8.784, 13.018], [1.363, 6.176, 6.947], [0.395, 9.863, 14.062], [5.959, 2.256, 6.235], [4.699, 0.426, 11.85], [1.162, 3.162, 7.31], [6.44, 9.789, 7.193], [8.752, 5.31, 12.703], [1.024, 6.585, 10.131], [9.587, 10.261, 10.998], [8.837, 1.728, 7.455], [5.156, 6.067, 6.115], [8.263, 9.516, 9.011], [6.666, 4.734, 7.855], [5.213, 7.354, 9.312], [9.975, 2.812, 18.065], [4.788, 8.552, 5.568], [5.595, 2.864, 12.783], [4.79, 6.174, 10.306], [4.737, 2.256, 7.335], [7.042, 0.24, 10.931], [1.644, 3.34, 8.866], [6.424, 5.077, 6.261], [5.645, 9.838, 11.215], [6.073, 8.956, 12.609], [2.999, 2.472, 13.107], [0.451, 2.71, 13.581], [8.926, 6.031, 8.125], [8.643, 1.626, 9.063], [3.774, 10.405, 6.841], [4.129, 3.181, 12.186], [8.897, 5.975, 11.288], [4.245, 7.67, 8.072], [7.83, 5.786, 5.76], [5.238, 8.788, 10.096], [1.404, 4.589, 6.624], [8.58, 3.902, 15.625], [9.955, 8.72, 11.436], [8.938, 6.659, 6.615], [8.978, 0.225, 6.843], [1.227, 9.077, 15.195], [2.813, 1.052, 8.922], [10.314, 5.627, 10.582], [2.392, 2.309, 9.907], [1.385, 1.916, 11.115], [3.765, 6.12, 11.576], [4.043, 9.249, 14.37], [8.029, 9.513, 7.4], [8.574, 2.187, 17.532], [9.83, 1.568, 23.913], [4.582, 9.402, 22.812], [1.083, 7.963, 24.336], [6.33, 1.566, 23.914], [9.566, 2.231, 14.834], [9.83, 6.818, 23.912], [6.414, 9.38, 18.896], [2.832, 8.285, 22.52], [8.079, 9.404, 22.815], [2.831, 6.814, 23.909], [4.566, 4.278, 20.713], [1.077, 5.522, 24.279], [1.081, 4.151, 22.81], [2.936, 5.588, 20.18], [8.076, 5.524, 24.286], [2.893, 0.365, 20.104], [4.836, 6.699, 19.848], [8.082, 2.717, 24.339], [9.9, 9.663, 18.694], [6.331, 3.037, 22.524], [4.353, 9.521, 20.447], [8.082, 7.966, 24.34], [4.58, 7.963, 24.338], [8.079, 4.154, 22.813], [2.519, 9.718, 18.378], [8.303, 8.312, 18.924], [6.372, 0.451, 20.226], [5.803, 7.225, 17.382], [2.831, 3.034, 22.518], [4.578, 2.714, 24.338], [4.446, 8.268, 18.61], [8.076, 0.275, 24.288], [9.819, 0.315, 22.328], [6.234, 4.227, 18.597], [4.526, 3.022, 16.959], [1.083, 2.713, 24.337], [2.826, 0.31, 22.327], [4.561, 2.967, 19.044], [2.458, 7.393, 19.538], [8.154, 9.497, 20.706], [6.886, 3.228, 16.912], [8.065, 2.256, 13.59], [6.089, 1.506, 18.373], [6.148, 4.658, 15.729], [1.081, 9.401, 22.811], [9.829, 8.289, 22.524], [6.326, 0.314, 22.328], [1.077, 0.272, 24.281], [4.58, 4.152, 22.811], [2.827, 5.56, 22.326], [7.993, 1.485, 20.315], [8.335, 6.768, 14.899], [6.331, 6.815, 23.912], [6.325, 5.563, 22.326], [6.387, 5.427, 20.212], [1.12, 9.945, 20.667], [9.833, 4.442, 18.371], [4.581, 0.272, 24.283], [4.71, 9.939, 17.123], [6.332, 8.288, 22.524], [4.613, 1.549, 20.49], [9.818, 5.564, 22.327], [9.69, 5.431, 20.194], [9.684, 0.478, 20.267], [9.83, 3.039, 22.524], [2.831, 1.565, 23.911], [2.972, 9.468, 15.972], [4.58, 5.521, 24.282], [7.822, 6.724, 20.058], [10.186, 7.319, 19.72], [8.097, 4.326, 20.758], [6.55, 1.571, 15.765], [2.804, 1.935, 18.689], [0.994, 8.395, 18.67], [0.658, 7.395, 17.209], [6.555, 9.526, 15.197], [3.366, 7.694, 16.924], [9.774, 0.276, 14.807], [7.984, 9.219, 17.039], [9.804, 5.772, 16.237], [6.335, 0.837, 13.488], [7.122, 4.356, 13.705], [1.09, 4.761, 20.649], [2.701, 1.05, 15.813], [8.377, 6.84, 17.457], [3.246, 4.624, 18.493], [3.979, 7.385, 12.542], [10.555, 2.011, 19.348], [2.582, 2.654, 16.712], [0.476, 2.657, 16.762], [6.475, 10.508, 16.948], [2.465, 4.27, 15.772], [7.112, 7.667, 15.95], [4.243, 5.543, 16.443], [1.406, 0.308, 13.201]]}, "run_times": ["melt and quench of 2 cells with the learned potential PET-MAD, 64 runs (168 atoms): 2,501 to 6,194 s each on 4 vCPUs (AMD EPYC, Intel Xeon).", "r²SCAN relaxation in VASP, 128 runs (168 atoms): 1,434 to 18,487 s each on 16 vCPUs (AMD EPYC, Intel Xeon).", "HSE06 single point in VASP, 4 runs (168 atoms): 1,682 to 2,807 s each on 16 vCPUs (AMD EPYC, Intel Xeon)."]}